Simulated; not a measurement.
{"formula": "Ba2YS3", "space_group": "C2/m", "property": "band gap", "method": {"name": "HSE06, without phonons or spin–orbit coupling", "program": "dft", "known_error": "In our tests HSE06 closed several narrow gaps, of up to 0.3 eV, and an optical one of 0.75 eV. A zero can also be false where the real crystal has a lower symmetry."}, "notes": ["The calculation keeps the crystal's symmetry, so it could miss a gap that needs orbitals or charges to order, or atoms to pair."], "values": {"band_gap_eV": 0.0}, "structure": {"cell": {"a": 7.355, "b": 12.73, "c": 7.515, "beta": 109.11}, "sites": [["Ba", "2a", 0, 0, 0], ["Ba", "2d", 0, 0.5, 0.5], ["Ba", "4g", 0, 0.34, 0], ["Y", "4h", 0, 0.1677, 0.5], ["S", "4i", 0.2125, 0, 0.7151], ["S", "8j", 0.2461, 0.1798, 0.2784]], "relaxed_in": "r²SCAN+rVV10", "starting_structure": "a guess, made by putting other elements into a known structure and scaling its cell"}, "ground_state": {"method": "r²SCAN+rVV10", "program": "dft", "energy_above_hull_meV_per_atom": 37, "band_gap_eV": 0.0, "magnetic_order": "none"}, "run_times": {"this_property": ["HSE06 single point with band energies (12 atoms, 60 k-points, bands at 5 k-points): 34 s on 16 vCPUs (AMD EPYC)."]}}